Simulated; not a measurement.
{"series": "one dangling bond's passivants (at H99, a dangling bond on Ge, backed by three Ge) in a stack of SiO₂ on Ge(001), by the passivant", "what_changes": "the passivant", "about": "These values are gathered from the members' own records, and the series may have further members that aren't given here. A pair of members is compared in the methods that have both. The methods disagree on it if two put it in opposite orders, each by more than any stated margin, and it's otherwise too close to tell if one is within that margin. Signs are counted likewise. A percentage is null where the mean size is within the margin. Agreement between methods doesn't show that they're right.", "quantities": [{"quantity": "the binding energy against the free atoms or radicals, in eV, with the Fermi level at mid-gap in Ge", "methods_and_checks": ["Plane-wave PAW DFT, with waves that fade out about a cutoff of 510 eV and end at 561, the one k-point (¼, ¼, ¼) and 0.01 eV of Gaussian smearing. The meta-GGA r²SCAN and the screened hybrid HSE06 each relaxed all the atoms, at a fixed lattice. The learned potential PET-MAD proposed the forms. Each defect is in its lowest held charge, and a group such as OH is whole unless a note says otherwise. A layer's band edges are calculated apart, in the same functional on a k-mesh, and lined up by the potential at its inner atoms. They are the bulk material's, and lack a thin layer's confinement, though a monolayer's are those of the lone sheet. A crystal's have r²SCAN's shift from spin–orbit coupling, which nothing else has, and a glass's lie in the tails of its bands. Against 10 measured activation energies of H₂'s reaction with dangling bonds and of the H's loss, with zero-point terms, HSE06 was 0.35 eV off on average (16% of their size). That missed our marks, but beat predicting no change between like cases. The others' mean misses were: HISS 0.36 eV (17%), r²SCAN 0.39 eV (18%). At the Si and Ge of a channel, its barriers counted from H₂ in the gas were on average 0.33 eV too low (21%), and its energies to free an H atom 0.48 eV too high (18%). Some of the measured barriers count from H₂ dissolved in the oxide, which could move that first error by 0.1 eV (6%) either way. Those are all in Si, SiGe, SiC or SiO₂, and no other material's, passivant's or step's energy was checked. r²SCAN's anharmonic X–H stretches were on average 2.6% from 12 measured ones, some of them on free surfaces. That failed our check, as it did no better between like cases than predicting no change. Against 10 measured levels of dangling bonds at Si and SiC under SiO₂, HSE06 was 0.58 eV off on average (28% of the gap). That failed our check, as it did no better between like cases than predicting no change. On Si its +1/0 levels were on average 0.31 eV too low (28%), and its 0/−1 levels 0.13 eV too high (12%). On SiC those of a C adatom over a second-layer C, which may not be the measured centre, were 2.01 eV too high (62%). Against 46 measured levels of main-group defects in bulk crystals, placed in the middle of such stacks' channels, HSE06 gave a value for 43, and was 0.13 eV off on average (7% of the gap). That missed our marks, but beat predicting no change between like cases. Against 24 measured levels of transition metals placed likewise, HSE06 was 0.18 eV off on average (13% of the gap). That passed our check. Against 9 measured levels in insulators, which are less surely assigned, HSE06 gave a value for 7, and was 0.54 eV off on average (8% of the insulator's calculated gap), mostly too low. That missed our marks, but beat predicting no change between like cases. Against 36 measured valence offsets at insulators, HSE06 was 0.73 eV off on average (36% of their size), mostly too low. That missed our marks, but beat predicting no change between like cases. HSE06's isotropic hyperfine couplings were a median of 22% from 9 measured ones. That missed our marks, but beat predicting no change between like cases."], "members": [{"member": "Cl", "note": "At mid-gap HSE06 has the charge −1 when bare, and 0 with the passivant. The stack was built round an H atom at this site, so a larger passivant may have less room than one that was there as the insulator grew.", "HSE06": 2.71, "HISS": 2.89, "r²SCAN": 2.82}, {"member": "F", "note": "At mid-gap HSE06 has the charge −1 when bare, and 0 with the passivant. The stack was built round an H atom at this site, so a larger passivant may have less room than one that was there as the insulator grew.", "HSE06": 3.97, "HISS": 4.21, "r²SCAN": 4.12}, {"member": "H", "note": "At mid-gap HSE06 has the charge −1 when bare, and 0 with the passivant.", "HSE06": 2.69, "HISS": 2.93, "r²SCAN": 2.72}, {"member": "OH", "note": "At mid-gap HSE06 has the charge −1 when bare, and 0 with the passivant. The stack was built round an H atom at this site, so a larger passivant may have less room than one that was there as the insulator grew.", "HSE06": 3.15, "HISS": 3.36, "r²SCAN": 3.22}], "agreement": {"margin": 0.05, "all methods": {"on_each_member's_sign": {"agree": 4, "disagree": 0}, "on_each_pair's_order": {"agree": 5, "disagree": 0, "too_close_to_tell": 1}}, "HISS against HSE06": {"on_each_member's_sign": {"agree": 4, "disagree": 0}, "on_each_pair's_order": {"agree": 5, "disagree": 0, "too_close_to_tell": 1}, "mean_difference": 0.218, "mean_absolute_difference_as_percent_of_the_mean_size": 6.9, "mean_absolute_difference_in_changes_between_members_as_percent_of_their_mean_size": 4.9}, "r²SCAN against HSE06": {"on_each_member's_sign": {"agree": 4, "disagree": 0}, "on_each_pair's_order": {"agree": 5, "disagree": 0, "too_close_to_tell": 1}, "mean_difference": 0.09, "mean_absolute_difference_as_percent_of_the_mean_size": 2.9, "mean_absolute_difference_in_changes_between_members_as_percent_of_their_mean_size": 9.3}}}, {"quantity": "the energy that passivation takes up, in eV, with atoms exchanged with their elements and the Fermi level at mid-gap in Ge", "methods_and_checks": ["Plane-wave PAW DFT, with waves that fade out about a cutoff of 510 eV and end at 561, the one k-point (¼, ¼, ¼) and 0.01 eV of Gaussian smearing. The meta-GGA r²SCAN and the screened hybrid HSE06 each relaxed all the atoms, at a fixed lattice. The learned potential PET-MAD proposed the forms. Each defect is in its lowest held charge, and a group such as OH is whole unless a note says otherwise. A layer's band edges are calculated apart, in the same functional on a k-mesh, and lined up by the potential at its inner atoms. They are the bulk material's, and lack a thin layer's confinement, though a monolayer's are those of the lone sheet. A crystal's have r²SCAN's shift from spin–orbit coupling, which nothing else has, and a glass's lie in the tails of its bands. Against 10 measured activation energies of H₂'s reaction with dangling bonds and of the H's loss, with zero-point terms, HSE06 was 0.35 eV off on average (16% of their size). That missed our marks, but beat predicting no change between like cases. The others' mean misses were: HISS 0.36 eV (17%), r²SCAN 0.39 eV (18%). At the Si and Ge of a channel, its barriers counted from H₂ in the gas were on average 0.33 eV too low (21%), and its energies to free an H atom 0.48 eV too high (18%). Some of the measured barriers count from H₂ dissolved in the oxide, which could move that first error by 0.1 eV (6%) either way. Those are all in Si, SiGe, SiC or SiO₂, and no other material's, passivant's or step's energy was checked. r²SCAN's anharmonic X–H stretches were on average 2.6% from 12 measured ones, some of them on free surfaces. That failed our check, as it did no better between like cases than predicting no change. Against 10 measured levels of dangling bonds at Si and SiC under SiO₂, HSE06 was 0.58 eV off on average (28% of the gap). That failed our check, as it did no better between like cases than predicting no change. On Si its +1/0 levels were on average 0.31 eV too low (28%), and its 0/−1 levels 0.13 eV too high (12%). On SiC those of a C adatom over a second-layer C, which may not be the measured centre, were 2.01 eV too high (62%). Against 46 measured levels of main-group defects in bulk crystals, placed in the middle of such stacks' channels, HSE06 gave a value for 43, and was 0.13 eV off on average (7% of the gap). That missed our marks, but beat predicting no change between like cases. Against 24 measured levels of transition metals placed likewise, HSE06 was 0.18 eV off on average (13% of the gap). That passed our check. Against 9 measured levels in insulators, which are less surely assigned, HSE06 gave a value for 7, and was 0.54 eV off on average (8% of the insulator's calculated gap), mostly too low. That missed our marks, but beat predicting no change between like cases. Against 36 measured valence offsets at insulators, HSE06 was 0.73 eV off on average (36% of their size), mostly too low. That missed our marks, but beat predicting no change between like cases. HSE06's isotropic hyperfine couplings were a median of 22% from 9 measured ones. That missed our marks, but beat predicting no change between like cases."], "members": [{"member": "Cl", "note": "At mid-gap HSE06 has the charge −1 when bare, and 0 with the passivant. The stack was built round an H atom at this site, so a larger passivant may have less room than one that was there as the insulator grew.", "HSE06": -1.41, "HISS": -1.68, "r²SCAN": -1.53}, {"member": "F", "note": "At mid-gap HSE06 has the charge −1 when bare, and 0 with the passivant. The stack was built round an H atom at this site, so a larger passivant may have less room than one that was there as the insulator grew.", "HSE06": -3.2, "HISS": -3.56, "r²SCAN": -3.26}, {"member": "H", "note": "At mid-gap HSE06 has the charge −1 when bare, and 0 with the passivant.", "HSE06": -0.42, "HISS": -0.67, "r²SCAN": -0.38}, {"member": "N in place of the Ge", "note": "At mid-gap HSE06 has the charge −1 when bare, and 0 with the passivant. With the passivant: In HSE06's charge −1 the unpaired carrier is diffuse, with 47% of its spin near the defect and at most 12% on any atom, and the level 0/−1 lies near or past a band edge. So that may be a shallow state which this small cell confines, and whose depth it can't give.", "HSE06": 1.09, "HISS": 1.14, "r²SCAN": 1.0}, {"member": "OH", "note": "At mid-gap HSE06 has the charge −1 when bare, and 0 with the passivant. The stack was built round an H atom at this site, so a larger passivant may have less room than one that was there as the insulator grew.", "HSE06": -2.76, "HISS": -3.13, "r²SCAN": -2.77}], "agreement": {"margin": 0.05, "all methods": {"on_each_member's_sign": {"agree": 5, "disagree": 0}, "on_each_pair's_order": {"agree": 10, "disagree": 0}}, "HISS against HSE06": {"on_each_member's_sign": {"agree": 5, "disagree": 0}, "on_each_pair's_order": {"agree": 10, "disagree": 0}, "mean_difference": -0.24, "mean_absolute_difference_as_percent_of_the_mean_size": 14.6, "mean_absolute_difference_in_changes_between_members_as_percent_of_their_mean_size": 8.7}, "r²SCAN against HSE06": {"on_each_member's_sign": {"agree": 5, "disagree": 0}, "on_each_pair's_order": {"agree": 10, "disagree": 0}, "mean_difference": -0.048, "mean_absolute_difference_as_percent_of_the_mean_size": 3.6, "mean_absolute_difference_in_changes_between_members_as_percent_of_their_mean_size": 3.7}}}]}